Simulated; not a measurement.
{"formula": "YbFe2Ge2", "space_group": "I4/mmm", "property": "surface energy and work function", "of": {"face": "(1 0 1)", "terminations": ["Yb, with Fe at 0.92 Å beneath it as cut", "Fe, with Ge at 0.50 Å beneath it as cut"]}, "method": {"name": "r²SCAN on a slab", "program": "dft", "known_error": "In our r²SCAN tests on four faces of Fe and Ni, work functions were 0.25 to 1.0 eV too low, and Fe's mean surface energy matched measurement; other magnets' are untested."}, "notes": ["The slab was started in the crystal's magnetic order, and no other was tried at the face.", "The surface stress is rough: in our test on one face of a metal, it went from 0.8 to 1.9 N/m with the mesh and the thickness.", "The moments are sizes, for each element's outermost atoms, however deep those lie. Each is within a sphere whose radius is about 0.4 of its atom's shortest bond, so a change in that bond at the face changes the value by that alone.", "The cut breaks 17.7 Yb–Fe (3.35 Å), 17.7 Yb–Ge (3.02 Å), 8.9 Fe–Fe (2.75 Å) and 8.9 Fe–Ge (2.45 Å) bonds per nm², for the two new faces together.", "The slab's two sides differ, so its energy and stress are their means, and any pair of numbers is in the order of the terminations.", "The slab is bare and stoichiometric. A learned potential (PET-OMat) chose its cut and starting positions, from which r²SCAN relaxed it, with its middle held. A reconstruction may have been missed, and no other thickness was tried.", "The values leave out spin–orbit coupling.", "The remaining notes are on the crystal's structure and ground state.", "r²SCAN binds trivalent Yb too weakly, by about 0.6 eV for each Yb atom beyond its usual error, and divalent YbCl₂ by 0.4, in our tests against measurement. It also puts Yb's filled 4f levels too high, which narrows the gap of a compound of divalent Yb or closes it. r²SCAN puts the magnetic metals Cr, Fe and Co too low in energy beside many of their compounds, so one that has been made can seem unstable, most of all where that element is among its competing phases.", "r²SCAN can give a metal moments that are too large, or that the real one lacks, and can choose the wrong order."], "caution": "The crystal's structure or ground state is in some doubt; see the notes after the results.", "values": {"mean_surface_energy_J_per_m2": 1.47, "work_function_eV": [2.59, 4.48], "mean_tensile_surface_stress_averaged_over_directions_N_per_m": -0.1, "outer_atoms_move_out_from_slab_middle_A": [{"Yb": -0.17}, {"Fe": -0.47}], "moment_within_spheres_of_topmost_atoms_μB": [{"Fe": 2.63}, {"Fe": 2.69}], "their_moment_within_spheres_in_the_crystal_μB": [{"Fe": 2.75}, {"Fe": 2.75}]}, "structure": {"cell": {"a": 3.894, "c": 10.922}, "sites": [["Yb", "2a", 0, 0, 0], ["Fe", "4d", 0, 0.5, 0.25], ["Ge", "4e", 0, 0, 0.3859]], "relaxed_in": "r²SCAN", "starting_structure": "a calculated one from the Materials Project", "slab": {"atoms": 15, "thickness_A": 11.0, "surface_cell": {"a": 3.89, "b": 6.12, "gamma": 108.6}}}, "ground_state": {"method": "r²SCAN", "program": "dft", "energy_above_hull_meV_per_atom": 2, "magnetic_order": "ferromagnetic"}, "notes_on_the_results": {"notes": ["Another cut of this face gives 1.46 J/m².", "The remaining notes are on the crystal's structure and ground state.", "Spin–orbit coupling takes the ground state's density of states at the Fermi level from 0.94 to 1.44 per eV per atom. So large a change may come from a sharp peak, and is then unreliable."]}, "run_times": {"this_property": ["The learned potential PET-OMat, first guess at the structure, which DFT may not use (5 atoms): 7 s on 4 vCPUs (AMD EPYC).", "The learned potential PET-OMat, screening and relaxations of candidate slabs, 3 runs (at most 96 atoms): from 20 s (1 face) to 3.0 min (12 faces) on 16 vCPUs, summing to 3.8 min.", "r²SCAN relaxation in a fixed cell, 5 runs (spin-polarised, cell with vacuum): from 23 s (10 atoms, 100 k-points, 5 steps) to 2.8 min (30 atoms, 40 k-points, 6 steps) on 16 vCPUs, summing to 7.1 min.", "r²SCAN single point, 7 runs (spin-polarised): from 34 s (20 atoms, 100 k-points, cell with vacuum) to 2.2 min (30 atoms, 70 k-points, cell with vacuum) on 16 vCPUs, summing to 8.8 min.", "r²SCAN single point, 3 runs (spin-polarised): from 72 s (10 atoms, 196 k-points, cell with vacuum) to 2.7 min (5 atoms, 2,450 k-points) on 4 vCPUs (AMD EPYC), summing to 5.3 min.", "Together these used 5.6 vCPU-hours.", "These runs were for 5 cuts of its faces together."]}}